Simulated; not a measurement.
{"formula": "Au8Ga2Sn", "space_group": "C2/m", "property": "Mössbauer parameters", "of": {"nucleus": "197Au"}, "method": {"name": "r²SCAN", "program": "dft", "known_error": "Those of linear gold(I) were 11 to 38% too small, and those of square-planar gold(III) up to 1.9 mm/s off, most of all where the measured one is near zero."}, "notes": ["Spin–orbit coupling is left out, which can move the gradients at and beside Au and Sn. In our tests it moved some heavy elements' by next to nothing, and Bi's in Bi₂Se₃ by over half.", "Where the asymmetry is near 1, the signs and Vzz's axis say little.", "The line was fitted to shifts from −1.47 to +2.45 mm/s, so one outside that range may be further off."], "values": {"sites": {"Au1": {"isomer_shift_mm_per_s": null, "quadrupole_splitting_mm_per_s": 1.8, "Vzz_1e21_V_per_m2": 16.4, "asymmetry": 0.45, "Vzz_axis": "at 58° to its shortest bond (to Ga)"}, "Au2": {"isomer_shift_mm_per_s": null, "quadrupole_splitting_mm_per_s": -1.68, "Vzz_1e21_V_per_m2": -13.9, "asymmetry": 0.94, "Vzz_axis": "at 36° to its shortest bond (to Ga)"}, "Au3": {"isomer_shift_mm_per_s": null, "quadrupole_splitting_mm_per_s": 1.79, "Vzz_1e21_V_per_m2": 15.1, "asymmetry": 0.86, "Vzz_axis": "at 45° to its shortest bond (to Ga)"}}}, "structure": {"cell": {"a": 8.47, "b": 10.819, "c": 4.828, "beta": 110.51}, "sites": [["Au", "4g", 0, 0.2608, 0], ["Au", "4i", 0.3407, 0, 0.0586], ["Au", "8j", 0.1805, 0.1356, 0.5444], ["Ga", "4h", 0, 0.3584, 0.5], ["Sn", "2a", 0, 0, 0]], "relaxed_in": "r²SCAN", "starting_structure": "a calculated one from the Alexandria database"}, "ground_state": {"method": "r²SCAN", "program": "dft", "energy_above_hull_meV_per_atom": 56, "magnetic_order": "none"}, "notes_on_the_results": {"notes": ["The parameters are for atoms at rest. Velocities are for the γ ray of 77.3 keV. The splitting has the sign of eQVzz, for the ground level's tabulated quadrupole moment Q of +547 mb (Stone, IAEA, INDC(NDS)-0833, 2021). A site's number counts its element's sites in the structure's order.", "At Au1 the isomer shift comes out as +0.77 mm/s.", "At Au2 the isomer shift comes out as +2.54 mm/s.", "At Au3 the isomer shift comes out as +0.98 mm/s.", "By Löwdin's projections in the DFT code, Au1's d orbitals hold 9.70 electrons, and dxy + dx²−y² − (dxz + dyz)/2 − dz² is −0.06, with z along the axis of Vzz; Au2's d orbitals hold 9.66 electrons, and dxy + dx²−y² − (dxz + dyz)/2 − dz² is +0.06, with z along the axis of Vzz; Au3's d orbitals hold 9.71 electrons, and dxy + dx²−y² − (dxz + dyz)/2 − dz² is −0.01, with z along the axis of Vzz. These counts move charge from anions to cations, so they compare only between sites with like neighbours, and to about 0.03 electron. A positive imbalance makes Vzz more positive, but uneven p orbitals, which aren't counted, often outweigh it.", "The isomer shift is against a source in Pt, from the density at the nucleus by a straight line that is fitted to the measured shifts of 12 sites. It misses those by nearly a fifth of their range, so the shift isn't given as a value."]}, "run_times": {"this_property": ["r²SCAN single point with electric field gradients (11 atoms, 924 k-points): 53 s on 16 vCPUs (Intel Xeon).", "r²SCAN single point with electric field gradients on a coarser k-mesh as a check (11 atoms, 490 k-points): 96 s on 4 vCPUs (Intel Xeon).", "r²SCAN single point (11 atoms, 480 k-points): 17 s on 16 vCPUs (AMD EPYC).", "Together these used 25 vCPU-minutes."]}}